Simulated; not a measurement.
{"formula": "Sr3Zn2Sb4", "space_group": "C2/m", "property": "orbital make-up of the electronic states", "method": {"name": "r²SCAN+rVV10, with Löwdin's projections of the states", "program": "our DFT code", "known_error": "In our tests on 61 crystals, our DFT code and VASP agreed within 0.05 eV on a centre and 1 point on a share nine times in ten, but another choice of orbitals often changes a share by 10 to 60% of itself, and typically moves a centre by 0.1 eV, or by 0.3 for an early metal's d and 0.7 for a metal's p."}, "notes": ["Our DFT code projects the states on free atoms' orbitals, made orthogonal by Löwdin's method, and our own script averages over energy, so counts and shares are approximate.", "A shell's centre is the mean energy of the middle 80% of its filled states, over all its element's atoms, and its marks are the means around their 10% and 90% points. Its count includes its share of the bonds, so a formally empty shell has one too.", "In our tests against measurement (in arXiv:1505.05245 and arXiv:2007.11150), r²SCAN put the d states of Zn and Cd 1.6 to 3.2 eV too high.", "Energies are from the Fermi level, and states are counted down to −17 eV. A shell may have gaps between its marks, so its centre is a mean and needn't be a level. Weight in a distant band can pull a mark far out, and the centre too.", "Densities of states are of both spins, and are converged to about 5%, except beside narrow peaks and in dips. Those at the Fermi level are averaged over about 0.1 eV, so beside a steep edge they take in its tail.", "The rest of the states lies in shells that aren't named, such as most elements' outer s, or in no orbital, as between the atoms. Most metals' empty p shells aren't projected on, so their neighbours' counts and shares take in part of that weight.", "The empty d shell of Sr is projected on for the shares, and not for the counts.", "The d shell of Sr is wide enough to take in part of the neighbours' states, so its weight at the Fermi level can be too high.", "These states are calculated without spin–orbit coupling, which would split Sb 5p."], "values": {"filled_shells": {"Zn 3d": {"electrons_per_atom": 10.0, "centre_eV": -7.44, "lower_mark_eV": -7.6, "upper_mark_eV": -7.2}, "Sb 5s": {"electrons_per_atom": 1.8, "centre_eV": -9.25, "lower_mark_eV": -10.6, "upper_mark_eV": -5.8}, "Sb 5p": {"electrons_per_atom": 4.5, "centre_eV": -2.29, "lower_mark_eV": -4.6, "upper_mark_eV": -0.8}}, "states_at_the_fermi_level_per_eV_per_atom": 0.1, "mean_states_per_eV_per_atom_in_ranges_from_the_fermi_level": {"−1.5 to 0 eV": 0.46, "−0.3 to 0 eV": 0.15, "0 to 0.3 eV": 0.1, "0 to 1.5 eV": 0.2}, "shares_at_the_fermi_level_percent": {"Sb 5p": 63, "Sr 4d": 26, "Sb 5s": 4, "Zn 3d": 1, "the rest": 6}, "states_at_the_fermi_level_per_eV_per_atom_of_its_element": {"Sr 4d": 0.081, "Zn 3d": 0.003, "Sb 5s": 0.01, "Sb 5p": 0.15}}, "structure": {"cell": {"a": 17.047, "b": 4.591, "c": 7.381, "beta": 112.67}, "sites": [["Sr", "2a", 0, 0, 0], ["Sr", "4i", 0.1418, 0, 0.5921], ["Zn", "4i", 0.3292, 0, 0.0298], ["Sb", "4i", 0.2071, 0, 0.1939], ["Sb", "4i", 0.4944, 0, 0.3046]], "relaxed_in": "r²SCAN+rVV10", "starting_structure": "a calculated one, made by putting other elements into a structure from the Materials Project or the Crystallography Open Database and relaxing it with the learned potential PET-OMat"}, "ground_state": {"method": "r²SCAN+rVV10", "program": "our DFT code", "energy_above_hull_meV_per_atom": 10, "magnetic_order": "none"}, "notes_on_the_results": {"notes": ["Within 1.5 eV of the Fermi level the density of states, per eV and atom and averaged over about 0.1 eV, is highest (0.78) at −1.10 eV. Within 1.5 eV of the Fermi level it is lowest (0.087) at +0.35 eV."]}, "run_times": {"this_property": ["Our DFT code, r²SCAN+rVV10 single point with density of states, 2 runs (9 atoms, 320 k-points, 2,250-point k-mesh for the density of states): 61 to 67 s each on 16 vCPUs (AMD EPYC).", "Of these, the runs added for the analysis of the shells (methods run: r²SCAN+rVV10) used 16 vCPU-minutes.", "Of these, the runs added for the analysis of the Fermi level (methods run: r²SCAN+rVV10) used 18 vCPU-minutes.", "A calculation may also rest on runs that weren't added for it."]}}